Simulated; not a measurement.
{"formula": "NaLi5F6", "space_group": "C2/m", "property": "band gap", "method": {"name": "HSE06, without phonons or spin–orbit coupling, but for the values that name the coupling", "program": "dft"}, "values": {"band_gap_eV": 10.75, "gap_type": "direct", "valence_top_at": "Γ", "conduction_bottom_at": "Γ", "least_direct_gap_eV": 10.75, "band_gap_with_spin_orbit_eV": 10.73}, "structure": {"cell": {"a": 5.04, "b": 8.752, "c": 5.022, "beta": 109.39}, "sites": [["Na", "2a", 0, 0, 0], ["Li", "2d", 0, 0.5, 0.5], ["Li", "4g", 0, 0.3322, 0], ["Li", "4h", 0, 0.1708, 0.5], ["F", "4i", 0.2636, 0, 0.7333], ["F", "8j", 0.2368, 0.3231, 0.7451]], "relaxed_in": "r²SCAN", "starting_structure": "a calculated one from the Alexandria database"}, "ground_state": {"method": "r²SCAN", "program": "dft", "energy_above_hull_meV_per_atom": 31, "band_gap_eV": 9.4, "magnetic_order": "none"}, "notes_on_the_results": {"notes": ["The gap with spin–orbit coupling is HSE06's, less the 0.02 eV that the coupling takes from the gap in r²SCAN on this structure."], "on_the_method": {"known_error": "In our tests on 19 halides to which it gave over 6 eV, HSE06 was 2 eV narrower than the measured gap on average."}}, "run_times": {"this_property": ["HSE06 single point with band energies (12 atoms, 60 k-points, bands at 5 k-points): 15 s on 16 vCPUs (Intel Xeon).", "r²SCAN+SOC single point with band energies (12 atoms, 100 k-points, with a search for the band edges over many further k-points): 9 s on 16 vCPUs (Intel Xeon).", "Together these used 6.4 vCPU-minutes.", "Of these, the runs added for a study of the band edges with spin–orbit coupling (methods run: r²SCAN+SOC) used 2.4 vCPU-minutes.", "A calculation may also rest on runs that weren't added for it."]}}